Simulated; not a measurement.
{"formula": "TiSi2", "space_group": "Cmcm", "property": "electric field gradients and quadrupole couplings", "method": {"name": "r²SCAN", "program": "dft", "known_error": "In our tests on 74 crystals, 83 quadrupole couplings of various elements lay typically 10% from the measured ones, and within 25% four times in five, though small ones can be far off."}, "notes": ["The gradients are for atoms at rest. Vzz is the tensor's principal value of largest size. A coupling is the size of eQVzz/h, for the isotope's tabulated quadrupole moment Q (Stone, IAEA, INDC(NDS)-0833, 2021). A site's number counts its element's sites in the structure's order."], "caution": "Some of these results are doubtful; see the notes after them.", "values": {"sites": {"Ti": {"Vzz_1e21_V_per_m2": -0.75, "asymmetry": 0.32, "Vzz_axis": "along b", "isotope": "49Ti", "quadrupole_coupling_size_MHz": 4.48, "highest_NQR_line_MHz": 0.951}, "Si1": {"Vzz_1e21_V_per_m2": 4.12, "asymmetry": 0.27}, "Si2": {"Vzz_1e21_V_per_m2": -2.04, "asymmetry": 0.05}}}, "structure": {"cell": {"a": 3.526, "b": 13.509, "c": 3.567}, "sites": [["Ti", "4c", 0, 0.1032, 0.25], ["Si", "4c", 0, 0.4417, 0.25], ["Si", "4c", 0, 0.7504, 0.25]], "relaxed_in": "r²SCAN", "starting_structure": "a calculated one from the Materials Project"}, "ground_state": {"method": "r²SCAN", "program": "dft", "energy_above_hull_meV_per_atom": 0, "magnetic_order": "none"}, "notes_on_the_results": {"notes": ["At Si1 and Si2, a coarser mesh of k-points may change the gradient by up to a quarter, or by 0.04 × 10²¹ V/m² where it is small."]}, "run_times": {"this_property": ["r²SCAN single point with electric field gradients (6 atoms, 4,608 k-points): 5 s on 16 vCPUs (AMD EPYC).", "r²SCAN single point with electric field gradients (6 atoms, 2,160 k-points): 10 s on 4 vCPUs (AMD EPYC).", "Together these used 2.0 vCPU-minutes."]}}